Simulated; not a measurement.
{"formula": "Li2PbTiO4", "space_group": "Pmn2_1", "property": "electric field gradients and quadrupole couplings", "method": {"name": "r²SCAN", "program": "dft", "known_error": "In our tests on 74 crystals, 83 quadrupole couplings of various elements lay typically 10% from the measured ones, and within 25% four times in five, though small ones can be far off."}, "notes": ["The gradients are for atoms at rest. Vzz is the tensor's principal value of largest size. A coupling is the size of eQVzz/h, for the isotope's tabulated quadrupole moment Q (Stone, IAEA, INDC(NDS)-0833, 2021). A site's number counts its element's sites in the structure's order.", "Spin–orbit coupling is left out, which can move the gradients at and beside Pb. In our tests it moved some heavy elements' by next to nothing, and Bi's in Bi₂Se₃ by over half.", "We haven't compared a gradient at Pb with measurement, so the known error doesn't cover it.", "The remaining notes are on the crystal's structure and ground state.", "In a wide-gap oxide of Ti, V, Nb, Ta, Mo or W, the gap in r²SCAN is typically 0 to 15% below the measured edge of absorption, by our tests.", "With spin–orbit coupling a gap in r²SCAN is usually too narrow, so it needn't be nearer the real one than the gap without."], "caution": "Some of these results are doubtful; see the notes after them.", "structure": {"cell": {"a": 7.569, "b": 5.123, "c": 5.365}, "sites": [["Li", "4b", 0.2452, 0.1805, 0], ["Pb", "2a", 0, 0.2538, 0.4603], ["Ti", "2a", 0, 0.7112, 0.0085], ["O", "2a", 0, 0.3523, 0.033], ["O", "2a", 0, 0.8089, 0.3369], ["O", "4b", 0.1956, 0.8335, 0.8527]], "relaxed_in": "r²SCAN", "starting_structure": "a calculated one from the Alexandria database"}, "values": {"sites": {"Li": {"Vzz_1e21_V_per_m2": 0.173, "asymmetry": 0.23, "isotope": "7Li", "quadrupole_coupling_size_MHz": 0.168, "highest_NQR_line_MHz": 0.085}, "Pb": {"Vzz_1e21_V_per_m2": 20.1, "asymmetry": 0.98}, "Ti": {"Vzz_1e21_V_per_m2": 2.91, "asymmetry": 0.08, "Vzz_axis": "at 87° to its shortest bond (to O)", "isotope": "49Ti", "quadrupole_coupling_size_MHz": 17.4, "highest_NQR_line_MHz": 3.73}, "O1": {"Vzz_1e21_V_per_m2": 2.96, "asymmetry": 0.22, "isotope": "17O", "quadrupole_coupling_size_MHz": 1.83, "highest_NQR_line_MHz": 0.544}, "O2": {"Vzz_1e21_V_per_m2": 2.8, "asymmetry": 0.03, "isotope": "17O", "quadrupole_coupling_size_MHz": 1.74, "highest_NQR_line_MHz": 0.521}, "O3": {"Vzz_1e21_V_per_m2": 1.36, "asymmetry": 0.34, "isotope": "17O", "quadrupole_coupling_size_MHz": 0.845, "highest_NQR_line_MHz": 0.248}}}, "ground_state": {"method": "r²SCAN", "program": "dft", "energy_above_hull_meV_per_atom": 79, "magnetic_order": "none"}, "notes_on_the_results": {"notes": ["Among the atoms of Ti, Vzz lies along 2 different directions.", "Where the asymmetry is near 1, Vzz's sign and axis say little."]}, "run_times": {"this_property": ["r²SCAN single point with electric field gradients (16 atoms, 200 k-points): 43 s on 4 vCPUs (Intel Xeon)."]}}